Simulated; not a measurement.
{"formula": "Y8RhGa3", "space_group": "P6_3mc", "property": "electric field gradients and quadrupole couplings", "method": {"name": "r²SCAN", "program": "dft", "known_error": "These runs use's own PAW data, which differ from the ground state's."}, "notes": ["The gradients are for atoms at rest. Vzz is the tensor's principal value of largest size. A coupling is the size of eQVzz/h, for the isotope's tabulated quadrupole moment Q (Stone, IAEA, INDC(NDS)-0833, 2021). A site's number counts its element's sites in the structure's order."], "caution": "Some of these results are doubtful; see the notes after them.", "structure": {"cell": {"a": 10.067, "c": 7.051}, "sites": [["Y", "2a", 0, 0, 0], ["Y", "2b", "1/3", "2/3", 0.1006], ["Y", "6c", 0.1705, 0.8295, 0.7761], ["Y", "6c", 0.4648, 0.5352, 0.4718], ["Rh", "2b", "1/3", "2/3", 0.7112], ["Ga", "6c", 0.1641, 0.8359, 0.2222]], "relaxed_in": "r²SCAN", "starting_structure": "a guess, made by putting other elements into a known structure and scaling its cell"}, "values": {"sites": {"Y1": {"Vzz_1e21_V_per_m2": -5.76, "asymmetry": 0.0}, "Y2": {"Vzz_1e21_V_per_m2": -1.8, "asymmetry": 0.0}, "Y3": {"Vzz_1e21_V_per_m2": -4.74, "asymmetry": 0.96}, "Y4": {"Vzz_1e21_V_per_m2": -5.92, "asymmetry": 0.47}, "Rh": {"Vzz_1e21_V_per_m2": 5.27, "asymmetry": 0.0}, "Ga": {"Vzz_1e21_V_per_m2": 3.86, "asymmetry": 0.57, "Vzz_axis": "at 76° to its shortest bond (to Y)", "isotope": "69Ga", "quadrupole_coupling_size_MHz": 16.0, "highest_NQR_line_MHz": 8.41}}}, "ground_state": {"method": "r²SCAN", "program": "dft", "energy_above_hull_meV_per_atom": 8, "magnetic_order": "none"}, "notes_on_the_results": {"notes": ["By Löwdin's projections in the DFT code, Ga's p orbital along the axis of Vzz holds 0.88 electrons, and the two across it 0.95 each on average. These counts move charge from anions to cations, so they compare only between sites with like neighbours, and to about 0.03 electron. In our tests an imbalance of under 0.2 electron followed the gradient poorly.", "At Y1, Y2, Y3, Y4 and Rh, a coarser mesh of k-points may change the gradient by up to a quarter, or by 0.04 × 10²¹ V/m² where it is small.", "Where the asymmetry is near 1, Vzz's sign and axis say little.", "The remaining notes are on the crystal's structure and ground state.", "The ground state's bands, in r²SCAN, touch or overlap only slightly, and that functional can close a real gap."]}, "run_times": {"this_property": ["r²SCAN single point with electric field gradients (24 atoms, 441 k-points): 5.5 min on 4 vCPUs (Intel Xeon).", "r²SCAN single point with electric field gradients on a coarser k-mesh as a check (24 atoms, 175 k-points): 2.1 min on 4 vCPUs (Intel Xeon).", "r²SCAN single point (24 atoms, 175 k-points): 42 s on 16 vCPUs (Intel Xeon).", "Together these used 42 vCPU-minutes."]}}